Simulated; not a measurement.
{"formula": "LiScPo2", "space_group": "P-3m1", "property": "refractive index and optical absorption", "method": {"name": "r²SCAN+rVV10 by independent particles, moved to HSE06's gap, without excitons, local fields, phonons or spin–orbit coupling", "program": "dft", "known_error": "In our test on PbTe, whose gap spin–orbit coupling nearly closes, this method falsely made it a solar cell of 28% efficiency."}, "notes": ["If p, d or f levels of Po form a band edge, spin–orbit coupling mixes them, which can shrink the spread between polarisations.", "The onsets share the error of HSE06's gap. We have no test against measurement on compounds of Po or At, and in our tests on 56 of Tl, Pb or Bi, HSE06 without spin–orbit coupling missed the measured gap by 0.5 eV on average, and was usually too wide.", "The remaining notes are on the crystal's structure and ground state.", "Nearly all the compounds of Po from which the hull is built are copies of like elements' compounds, so a missing competing phase is likelier than usual.", "Without spin–orbit coupling, the gap in r²SCAN+rVV10 of a compound of Pb, Bi or Po can be far wider than the real one, as it is in PbTe and Bi₂Te₃.", "With spin–orbit coupling a gap in r²SCAN+rVV10 is usually too narrow, so it needn't be nearer the real one than the gap without."], "caution": "Some of these results are doubtful; see the notes after them.", "values": {"refractive_index_at_long_wavelengths": 3.26, "electronic_permittivity": 10.6, "refractive_index_at_589_nm": 3.99, "refractive_index_at_589_nm_by_polarisation": {"across c": 4.14, "along c": 3.75}, "birefringence_at_long_wavelengths": 0.274, "birefringence_at_589_nm": 0.393, "abbe_number": null, "onset_of_direct_absorption_at_1_per_μm_eV": 1.74, "onset_above_band_gap_eV": 0.76, "onset_of_direct_absorption_at_10_per_μm_eV": 1.83, "direct_absorption_at_589_nm_per_μm": 26, "efficiency_of_an_ideal_solar_cell_0.5_μm_thick_by_direct_absorption_percent": 13.2}, "structure": {"cell": {"a": 4.244, "c": 7.091}, "sites": [["Li", "1a", 0, 0, 0], ["Sc", "1b", 0, 0, 0.5], ["Po", "2d", "1/3", "2/3", 0.252]], "relaxed_in": "r²SCAN+rVV10", "starting_structure": "a guess, made by putting other elements into another crystal's structure, with its cell estimated from like compounds, by learned potentials and a fit to DFT's volumes"}, "ground_state": {"method": "r²SCAN+rVV10", "program": "dft", "energy_above_hull_meV_per_atom": 0, "magnetic_order": "none"}, "notes_on_the_results": {"notes": ["Spin–orbit coupling takes much of HSE06's gap, so this spectrum, which lacks it, may be far from the real one.", "Every transition is moved up by 0.50 eV, which makes the least direct gap 1.73 eV, as in HSE06. The band gap in HSE06 is 0.98 eV, and without phonons nothing is absorbed between the two.", "The transition across r²SCAN+rVV10's least direct gap, at Γ, is allowed: its Kane energy 2|p|²/m is 1.42 eV, as a mean over polarisations (2.1 across c and 0.00 along c). That is summed over the 2 transitions within about 0.03 eV of the lowest. Another strong transition lies only 0.03 eV higher, and isn't counted.", "Some polarisation reaches 1 per μm at 1.74 eV, and at 1.85 eV all of them do, a spread of 0.11 eV. By axis, it is first reached at 1.74 eV across c and 1.85 eV along c.", "Up to 9 eV, the mean ε₂, smoothed by 0.1 eV, has peaks of 12 at 2.5 eV, 12 at 3.7 eV and 7.8 at 6.7 eV.", "Light of 589 nm lies above the direct gap, so the index there is the real part of a complex one, which we haven't tested and which can change fast with the wavelength. The mean index doesn't rise from 656 nm to 486, where it is 4.53 and 3.47, so it has no Abbe number.", "Sunlight (AM1.5G) offers 49.3 mA/cm² above the band gap of 0.98 eV, of which a film 500 nm thick on a mirror, with no reflection at its front, absorbs 21.4 by direct transitions. With only the radiative loss of a perfect absorber with that gap, a film's efficiency would be 13.2%. With so indirect a gap a real film also absorbs with a phonon's help, as silicon does, and could be far more efficient.", "Spin–orbit coupling, which is left out, narrows the least direct gap by 0.91 eV, and may move the onsets by as much. A solar cell's efficiency could be far from this one.", "The remaining notes are on the crystal's structure and ground state.", "Spin–orbit coupling takes the ground state's density of states at the Fermi level from 0.00 to 0.11 per eV per atom."]}, "run_times": {"this_property": ["HSE06 single point with band energies (4 atoms, 196 k-points, bands at 2 k-points): 36 s on 16 vCPUs (Intel Xeon).", "r²SCAN+rVV10 single point with independent-particle optics, 2 runs (4 atoms, 375 k-points): 24 s (1 k-point for the optics, 12 empty bands) and 5.8 min (26 empty bands, k·p interpolation between the k-points) on 4 vCPUs (Intel Xeon).", "Together these used 34 vCPU-minutes."]}}